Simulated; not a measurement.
{"formula": "Mg3Ga4", "space_group": "Immm", "property": "plasma frequency and Fermi velocity", "method": {"name": "r²SCAN", "program": "The DFT code and BoltzTraP2 26.3.1", "known_error": "In our tests on 28 metals, its plasma frequencies missed the measured ones by 13% in the median and were mostly too high, most of all in the magnets Fe and FeSn, at 1.7 and 2.6 times the measured."}, "notes": ["BoltzTraP2 interpolated the bands from 5830 irreducible k-points. The sums over the Fermi surface are at 300 K, without spin–orbit coupling. The plasma frequency is Drude's, unscreened. All electrons are taken to have one mean free path λ, which isn't calculated. Correlations that make electrons heavier are left out."], "structure": {"cell": {"a": 3.062, "b": 3.972, "c": 21.216}, "sites": [["Mg", "2a", 0, 0, 0], ["Mg", "4i", 0, 0, 0.144], ["Ga", "4i", 0, 0, 0.2817], ["Ga", "4i", 0, 0, 0.4285]], "relaxed_in": "r²SCAN", "starting_structure": "a calculated one from the Alexandria database"}, "values": {"plasma_frequency_eV": 8.25, "rms_fermi_velocity_1e5_m_per_s": 12.2, "resistivity_times_mean_free_path_1e-16_ohm_m2": 9.38, "lowest_plasma_frequency_eV": 6.99, "highest_plasma_frequency_eV": 9.21, "resistivity_times_mean_free_path_along_best_axis_1e-16_ohm_m2": 7.88, "resistivity_times_mean_free_path_along_worst_axis_1e-16_ohm_m2": 12.6}, "ground_state": {"method": "r²SCAN", "program": "dft", "energy_above_hull_meV_per_atom": 74, "magnetic_order": "none"}, "notes_on_the_results": {"notes": ["The plasma frequency is 9.21 eV along a, 8.39 along b and 6.99 along c, with a root mean square of 8.25. On their own k-mesh, these sums have 0.32 states per eV and atom at the Fermi level.", "The resistivity times λ is 7.88 × 10⁻¹⁶ Ω m² along a, 8.79 along b and 12.6 along c, with a harmonic mean of 9.38."]}, "run_times": {"this_property": ["r²SCAN single point with band energies (7 atoms, 392 k-points, bands at 128 k-points): 19 s on 4 vCPUs (AMD EPYC).", "r²SCAN single point with band energies, 10 runs (7 atoms, 392 k-points): from 9 s (bands at 346 k-points) to 24 s (bands at 2,452 k-points) on 16 vCPUs (AMD EPYC), summing to 2.6 min.", "BoltzTraP2, band interpolation and Boltzmann transport, 4 runs (7 atoms, 7 bands): from 13 s (346 irreducible k-points) to 61 s (2,452 irreducible k-points) on 4 vCPUs (AMD EPYC), summing to 1.9 min.", "BoltzTraP2, band interpolation and Boltzmann transport (7 atoms, 7 bands, 5,830 irreducible k-points): 1.9 min on 32 vCPUs (AMD EPYC).", "Together these used 1.9 vCPU-hours."]}}